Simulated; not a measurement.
{"formula": "Cu3VS4", "space_group": "P-43m", "property": "relaxed structure and ground state", "method": {"name": "optB86b-vdW", "program": "VASP 6.6.1", "in_general": "The crystal is relaxed with density functional theory in VASP, a plane-wave PAW code, using optB86b-vdW, a nonlocal van der Waals functional, with spin. DFT starts from a learned potential's guess (PET-MAD or PET-OMat) where that lies near the starting structure, and from the starting structure too where the guess goes far. A few collinear magnetic orders are tried wherever a moment survives, and the relaxation keeps the starting symmetry unless such an order lowers it. All this is at 0 K, for perfectly ordered crystals, without zero-point energy, spin–orbit coupling or a Hubbard U. VASP gives the energies, forces and stresses, and our own optimiser moves the atoms and the cell, with the stress corrected for the finite cutoff."}, "structure": {"cell": {"a": 5.359}, "sites": [["Cu", "3c", 0, 0.5, 0.5], ["V", "1b", 0.5, 0.5, 0.5], ["S", "4e", 0.2607, 0.2607, 0.2607]], "relaxed_in": "optB86b-vdW", "starting_structure": "a measured one from the Crystallography Open Database", "before_relaxation": {"space_group": "P-43m", "cell": {"a": 5.391}, "sites": [["Cu", "3c", 0, 0.5, 0.5], ["V", "1b", 0.5, 0.5, 0.5], ["S", "4e", 0.2628, 0.2628, 0.2628]]}}, "values": {"volume_Å3_per_atom": 19.23, "density_g_per_cm3": 3.99, "formation_energy_eV_per_atom": -0.62, "band_gap_eV": 1.04, "least_direct_gap_eV": 1.38, "magnetic_order": "none"}, "measured": ["Measured at an unlisted temperature: a = 5.391 Å (Trojer, American Mineralogist 51, 890, 1966; COD 9000142). The relaxed volume is 1.8% smaller. In the measured cell, the relaxed fractional coordinates put every atom within 0.02 Å of its measured place."], "notes_on_the_results": {"notes": ["Relaxed Cu₃VS₄: space group P-43m, 8 atoms in the primitive cell, 19.23 Å³ per atom, 3.99 g/cm³", "Neighbours: Cu has 4 S at 2.29 Å and 2 V at 2.68 Å [CuS₄ tetrahedron, angles 105 to 112°]. V has 4 S at 2.22 Å and 6 Cu at 2.68 Å [VS₄ tetrahedron]. S has 1 V at 2.22 Å and 3 Cu at 2.29 Å. The shortest Cu–Cu distance is 3.79 Å.", "Formation energy: −0.620 eV per atom, from fcc Cu (space group Fm-3m), bcc V (space group Im-3m) and orthorhombic S₈ (space group Fddd).", "Magnetism: no moments survive from a start with parallel spins.", "Band gap (optB86b-vdW): 1.04 eV, indirect, from R to X. The least direct gap is 1.38 eV, at a point near k = (0.5, 0.5, 0.2). Here k is in the reciprocal axes of the conventional cell."]}, "run_times": {"this_calculation": ["VASP, optB86b-vdW single point, 2 runs (8 atoms): 30 s (32 k-points, spin-polarised, light settings) and 35 s (128 k-points) on 16 vCPUs.", "The learned potential PET-OMat, finite-difference Hessian to precondition DFT's relaxation (8 atoms): 10 s on 4 vCPUs (AMD EPYC).", "VASP, optB86b-vdW relaxation (8 atoms, 32 k-points, 3 steps): 43 s on 16 vCPUs (Intel Xeon).", "VASP, optB86b-vdW single point with band energies (8 atoms, 54 k-points, bands at 70 k-points): 62 s on 16 vCPUs (AMD EPYC).", "Together these used 46 vCPU-minutes."]}}